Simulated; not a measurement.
{"formula": "MnS6F2", "space_group": "C2/m", "property": "phonon spectrum", "method": {"name": "harmonic phonons by finite displacements in r²SCAN+rVV10", "program": "Our DFT code for the forces and phonopy 4.13 for the interpolation, with our own scripts for the force constants and sums", "known_error": "In our tests of r²SCAN, 11 of 136 crystals with a measured structure had an imaginary mode, and in 7 crystals whose lowest mode was at 20i to 73i cm⁻¹, VASP's lay within 9 cm⁻¹ of it."}, "notes": ["The LO–TO splitting is from Born charges and ε∞ found by perturbation theory in our DFT code with PBEsol+U, on the crystal as relaxed in PBEsol+U, with a U of 3.9 eV on Mn, so the longitudinal modes and the highest frequency are less sure than the rest.", "The zone's boundary is listed only where a wave doubles the cell.", "A negative frequency is an imaginary one.", "Wavevectors q are in the reciprocal axes of the conventional cell.", "The remaining notes are on the crystal's structure and ground state.", "Without a U, the gap in r²SCAN+rVV10 of a compound with moments on an open d shell can be several times too narrow.", "r²SCAN+rVV10 can choose the wrong magnetic order, or give one to a crystal that really has none."], "caution": "Some of these results are doubtful; see the notes after them.", "values": {"has_imaginary_modes": null, "highest_frequency_cm-1": 495, "optical_frequencies_at_gamma_cm-1": [30, 63, 86, 102, 123, 125, 126, 140, 179, 195, 202, 212, 229, 232, 250, 293, 294, 338, 379, 410, 423, 433, 473, 489], "frequencies_at_zone_boundary_cm-1": {"q = (1, 0, 0)": [29, 52, 52, 70, 72, 81, 91, 115, 124, 126, 128, 184, 189, 203, 205, 226, 236, 253, 290, 298, 340, 385, 415, 424, 435, 481, 482], "q = (1/2, 1/2, 0)": [29, 44, 48, 62, 84, 88, 95, 96, 120, 123, 131, 187, 193, 204, 218, 229, 235, 280, 292, 297, 338, 380, 409, 424, 436, 478, 485], "q = (0, 0, 1/2)": [77, 86, 100, 102, 124, 134, 153, 154, 162, 169, 182, 184, 191, 197, 205, 213, 240, 267, 300, 316, 318, 379, 420, 431, 442, 479, 495], "q = (1, 0, 1/2)": [80, 98, 98, 100, 109, 145, 146, 158, 169, 174, 179, 180, 191, 196, 204, 209, 243, 257, 288, 316, 320, 378, 414, 433, 446, 483, 486], "q = (1/2, 1/2, 1/2)": [89, 94, 97, 107, 114, 122, 152, 156, 163, 173, 182, 184, 194, 194, 201, 217, 243, 272, 285, 315, 318, 379, 415, 433, 445, 483, 488]}, "dispersion_cm-1": {"(ζ, 0, 0)": {"ζ = 0": [0, 0, 0, 30, 63, 86, 102, 124, 125, 126, 140, 195, 202, 212, 222, 231, 232, 250, 294, 298, 338, 379, 410, 423, 435, 473, 489], "ζ = 1/4*": [-21, 16, 43, 47, 60, 85, 102, 108, 126, 131, 135, 192, 203, 210, 224, 231, 235, 256, 293, 296, 338, 381, 410, 423, 435, 474, 488], "ζ = 1/2*": [15, 28, 53, 54, 84, 85, 92, 102, 123, 126, 131, 188, 203, 204, 223, 229, 236, 261, 292, 295, 339, 385, 410, 424, 436, 477, 485], "ζ = 1": [29, 52, 52, 70, 72, 81, 91, 115, 124, 126, 128, 184, 189, 203, 205, 226, 236, 253, 290, 298, 340, 385, 415, 424, 435, 481, 482]}, "(0, ζ, 0)": {"ζ = 0": [0, 0, 0, 30, 63, 86, 105, 123, 125, 126, 140, 179, 195, 202, 212, 229, 232, 293, 294, 298, 340, 379, 410, 423, 433, 473, 489], "ζ = 1/6*": [-9, 7, 24, 39, 62, 88, 103, 121, 126, 126, 138, 179, 195, 203, 212, 229, 232, 292, 293, 299, 340, 379, 410, 423, 433, 473, 489], "ζ = 1/2*": [17, 29, 53, 60, 68, 92, 92, 116, 123, 125, 132, 179, 194, 203, 209, 228, 234, 277, 295, 295, 338, 381, 412, 424, 434, 475, 487], "ζ = 1": [29, 52, 52, 70, 72, 81, 91, 115, 124, 126, 128, 184, 189, 203, 205, 226, 236, 253, 290, 298, 340, 385, 415, 424, 435, 481, 482]}, "(0, 0, ζ)": {"ζ = 0": [0, 0, 0, 30, 63, 86, 102, 123, 125, 126, 140, 179, 195, 202, 212, 229, 250, 289, 294, 296, 338, 379, 410, 423, 433, 473, 489], "ζ = 1/24*": [-6, 9, 25, 34, 68, 87, 103, 122, 126, 128, 140, 179, 195, 202, 212, 229, 250, 289, 293, 298, 337, 379, 410, 423, 433, 473, 489], "ζ = 1/4*": [49, 52, 73, 95, 123, 126, 131, 135, 145, 152, 165, 170, 187, 199, 208, 221, 228, 279, 299, 312, 327, 378, 415, 427, 438, 476, 492], "ζ = 1/2": [77, 86, 100, 102, 124, 134, 153, 154, 162, 169, 182, 184, 191, 197, 205, 213, 240, 267, 300, 316, 318, 379, 420, 431, 442, 479, 495]}}, "density_of_states": {"bin_width_cm-1": 25, "percent_of_modes": [0, 2, 5, 9, 8, 8, 7, 10, 8, 5, 3, 5, 5, 2, 0, 4, 5, 6, 0, 7], "percent_imaginary": 0.1}, "mean_frequency_cm-1": null, "zero_point_energy_meV_per_atom": null, "vibrational_entropy_J_per_K_mol_atoms": null, "isochoric_heat_capacity_J_per_K_mol_atoms": null}, "structure": {"cell": {"a": 8.962, "b": 10.478, "c": 3.545, "beta": 89.74}, "sites": [["Mn", "2a", 0, 0, 0], ["S", "4i", 0.2938, 0, 0.8662], ["S", "8j", 0.1039, 0.3435, 0.8789], ["F", "4h", 0, 0.1163, 0.5]], "relaxed_in": "r²SCAN+rVV10", "starting_structure": "a calculated one from the Alexandria database"}, "ground_state": {"method": "r²SCAN+rVV10", "program": "our DFT code", "energy_above_hull_meV_per_atom": 194, "magnetic_order": "antiferromagnetic"}, "notes_on_the_results": {"notes": ["The force constants are from frozen waves at 6 distinct wavevectors, on a superlattice that is at least 7 Å across. One more wave was calculated, where the interpolation was imaginary.", "It isn't settled whether any mode is imaginary. The lowest calculated mode is 3i cm⁻¹ at q = (1/4, 0, −1/8). That mode's stiffness is within the calculation's noise of zero. It has 75% of its kinetic energy on S and 17% on F, and moves the atoms mostly along b.", "The optical frequencies at Γ are without the shift of the longitudinal modes, which takes none above the highest.", "The sums over the modes don't count as values, since they need every mode to be real, which is in doubt. With every imaginary mode, which is 0.1% of all, taken as a real one of the same size, the sums over the zone give a mean frequency of 233 cm⁻¹, a zero-point energy of 43.2 meV per atom, and at 298 K an entropy of 28.3 and a heat capacity of 22.0 J/(K·mol of atoms). The lowest gap in the spectrum runs from 340 to 377 cm⁻¹.", "The forces are those of its calculated antiferromagnetic order at 0 K.", "The dispersion's lines are in the reciprocal axes of the conventional cell, and run from Γ up to the wave that doubles the primitive cell. A point with * is interpolated, which is least sure for the lowest branches, and can make a real mode imaginary. At ζ = 0 the longitudinal modes have their shift for that direction. On a superlattice under 10 Å across, a low mode with * can be off by half or more, as one was in our test of HfVGe. A mode with * that lies below the lowest calculated one may be the interpolation's own error. Here the interpolation may well make the lowest modes too soft."]}, "run_times": {"this_property": ["Our DFT code, r²SCAN+rVV10 single point, 83 runs (spin-polarised): from 9 s (18 atoms, 96 k-points) to 2.5 min (144 atoms, 12 k-points) on 16 vCPUs, summing to 49 min.", "Our DFT code, PBEsol+U single point (18 atoms, 32 k-points, spin-polarised): 8 s on 4 vCPUs (AMD EPYC).", "Our DFT code, PBEsol+U relaxation, 2 runs (18 atoms, spin-polarised): 11 s (32 k-points, 11 steps) and 12 s (144 k-points, 2 steps) on 16 vCPUs (AMD EPYC).", "Our DFT code, PBEsol+U single point with band energies, 3 runs (18 atoms, 144 k-points, spin-polarised): from 8 s (bands at 10 k-points) to 21 s (bands at 77 k-points) on 16 vCPUs (AMD EPYC), summing to 43 s.", "Our DFT code, PBEsol+U DFPT permittivity and Born charges with their ground state (18 atoms, 45 k-points, further k-points of its own for the field's response, spin-polarised): 22 s on 16 vCPUs (AMD EPYC).", "phonopy, phonon spectrum and thermal properties from given force constants (9 atoms): 3 s on 4 vCPUs (AMD EPYC).", "phonopy, phonon density of states from given force constants (9 atoms): 2 s on 4 vCPUs (AMD EPYC).", "phonopy, phonon dispersion from given force constants (9 atoms): 2 s on 4 vCPUs (AMD EPYC).", "Together these used 13 vCPU-hours."]}}